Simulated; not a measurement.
{"formula": "MnHfSe4", "space_group": "P2/m", "property": "phonon spectrum", "method": {"name": "harmonic phonons by finite displacements in r²SCAN+rVV10", "program": "The DFT code for the forces and phonopy 4.13 for the interpolation, with our own scripts for the force constants and sums", "known_error": "In our tests on crystals that r²SCAN makes magnetic metals, the highest optical frequency at Γ, without any longitudinal shift, was typically 4% from the measured one and at worst 19% (12 crystals), but it gave a stable ferromagnet (hcp Co) a large imaginary mode in two programs."}, "notes": ["The force constants are from frozen waves at 8 distinct wavevectors, on a superlattice that is at least 7 Å across. The softest waves were calculated again with more k-points.", "The electrons are smeared by 0.15 eV, which weakens any anomaly that comes from the Fermi surface.", "The sums over the modes are given whether or not the crystal survives to each temperature, and leave out anharmonicity, thermal expansion, the electrons' part and the spins' part.", "The k-points can move a metal's low modes far: in our tests a denser mesh raised one by half in one metal, and made a large imaginary one real in another.", "An instability that the Fermi surface causes between the calculated wavevectors could be missed, as could a weak one to a uniform strain.", "The Debye temperature is that of a Debye spectrum with the same mean frequency, and can lie far from the usual one, which rests on the sound waves.", "The dispersion's lines are in the reciprocal axes of the conventional cell, and run from Γ up to the wave that doubles the primitive cell. A point with * is interpolated, which is least sure for the lowest branches, and can make a real mode imaginary. On a superlattice under 10 Å across, a low mode with * can be off by half or more, as one was in our test of HfVGe.", "Wavevectors q are in the reciprocal axes of the conventional cell.", "The values leave out spin–orbit coupling.", "The remaining notes are on the crystal's structure and ground state.", "r²SCAN+rVV10 can give a metal moments that are too large, or that the real one lacks, and can choose the wrong order."], "caution": "Some of these results are doubtful; see the notes after them.", "values": {"has_imaginary_modes": false, "highest_frequency_cm-1": 274, "optical_frequencies_at_gamma_cm-1": [69, 70, 87, 125, 130, 135, 156, 171, 175, 179, 192, 207, 210, 244, 271], "frequencies_at_zone_boundary_cm-1": {"q = (0, 0, 1/2)": [21, 21, 39, 65, 66, 89, 123, 131, 136, 156, 168, 176, 176, 196, 207, 208, 240, 274], "q = (1/2, 0, 0)": [33, 39, 60, 70, 79, 102, 121, 134, 139, 153, 157, 175, 201, 201, 207, 217, 235, 265], "q = (1/2, 0, 1/2)": [34, 40, 65, 71, 72, 98, 121, 136, 141, 153, 155, 178, 198, 201, 208, 214, 231, 266], "q = (1/2, 1/2, 1/2)": [42, 58, 74, 94, 105, 109, 119, 140, 159, 164, 175, 177, 185, 188, 210, 216, 244, 258], "q = (1/2, 1/2, 0)": [45, 63, 78, 99, 106, 108, 120, 139, 158, 167, 173, 175, 183, 186, 208, 216, 242, 261], "q = (0, 1/2, 0)": [55, 57, 93, 117, 119, 124, 127, 136, 144, 167, 179, 181, 201, 203, 207, 211, 222, 252], "q = (0, 1/2, 1/2)": [55, 63, 93, 114, 120, 122, 126, 136, 144, 170, 177, 183, 200, 205, 208, 215, 223, 249]}, "dispersion_cm-1": {"(ζ, 0, 0)": {"ζ = 0": [0, 0, 0, 69, 70, 87, 125, 130, 135, 156, 171, 175, 179, 192, 207, 210, 244, 271], "ζ = 1/8*": [8, 15, 28, 69, 73, 86, 125, 132, 135, 156, 168, 177, 182, 193, 207, 210, 244, 270], "ζ = 1/4*": [18, 28, 54, 69, 72, 90, 123, 135, 136, 156, 161, 177, 189, 198, 207, 209, 243, 268], "ζ = 3/8*": [28, 36, 65, 70, 72, 98, 122, 134, 139, 155, 157, 176, 196, 202, 207, 213, 238, 266], "ζ = 1/2": [33, 39, 60, 70, 79, 102, 121, 134, 139, 153, 157, 175, 201, 201, 207, 217, 235, 265]}, "(0, ζ, 0)": {"ζ = 0": [0, 0, 0, 69, 70, 87, 125, 130, 135, 156, 171, 175, 179, 192, 207, 210, 244, 271], "ζ = 1/8*": [21, 26, 53, 73, 82, 88, 129, 136, 138, 157, 166, 176, 180, 193, 207, 217, 240, 265], "ζ = 1/4*": [39, 45, 83, 91, 93, 104, 127, 143, 156, 159, 161, 177, 185, 196, 204, 229, 233, 249], "ζ = 3/8*": [51, 54, 91, 104, 114, 119, 126, 143, 147, 165, 175, 179, 195, 200, 205, 217, 231, 246], "ζ = 1/2": [55, 57, 93, 117, 119, 124, 127, 136, 144, 167, 179, 181, 201, 203, 207, 211, 222, 252]}, "(0, 0, ζ)": {"ζ = 0": [0, 0, 0, 69, 70, 87, 125, 130, 135, 156, 171, 175, 179, 192, 207, 210, 244, 271], "ζ = 1/8*": [8, 8, 15, 68, 69, 87, 125, 130, 136, 156, 171, 175, 178, 193, 207, 210, 243, 272], "ζ = 1/4*": [15, 15, 28, 67, 68, 88, 124, 130, 136, 156, 170, 175, 178, 194, 207, 209, 242, 273], "ζ = 3/8*": [19, 20, 36, 66, 66, 88, 123, 131, 136, 156, 169, 175, 177, 196, 208, 208, 241, 274], "ζ = 1/2": [21, 21, 39, 65, 66, 89, 123, 131, 136, 156, 168, 176, 176, 196, 207, 208, 240, 274]}}, "density_of_states": {"bin_width_cm-1": 20, "percent_of_modes": [0, 3, 8, 7, 10, 6, 12, 9, 12, 11, 9, 7, 5, 2]}, "mean_frequency_cm-1": 148, "mean_frequency_by_element_cm-1": {"Mn": 201, "Hf": 99, "Se": 147}, "debye_temperature_of_the_mean_frequency_K": 284, "widest_gap_cm-1": 0, "zero_point_energy_meV_per_atom": 27.6, "vibrational_free_energy_meV_per_atom": {"50 K": 27, "100 K": 22, "200 K": 0, "298 K": -33, "600 K": -178, "1000 K": -429}, "vibrational_entropy_J_per_K_mol_atoms": {"50 K": 4.8, "100 K": 13.6, "200 K": 27.6, "298 K": 36.8, "600 K": 53.8, "1000 K": 66.5}, "isochoric_heat_capacity_J_per_K_mol_atoms": {"50 K": 8.5, "100 K": 17.1, "200 K": 22.4, "298 K": 23.7, "600 K": 24.6, "1000 K": 24.8}, "isochoric_specific_heat_at_298_K_J_per_g_K": 0.259, "mean_on_site_force_constant_N_per_m": {"Mn": 144, "Hf": 141, "Se": 113}, "rms_displacement_along_one_axis_at_298_K_Å": {"Mn": 0.092, "Hf": 0.106, "Se": 0.097}, "rms_displacement_along_one_axis_at_0_K_Å": {"Mn": 0.044, "Hf": 0.037, "Se": 0.042}, "rms_displacement_by_axis_at_298_K_Å": {"Mn": {"a": 0.087, "b": 0.086, "c": 0.103}, "Hf": {"a": 0.107, "b": 0.088, "c": 0.12}, "Se": {"a": 0.096, "b": 0.092, "c": 0.104}}}, "structure": {"cell": {"a": 6.256, "b": 3.669, "c": 6.072, "beta": 90.54}, "sites": [["Mn", "1a", 0, 0, 0], ["Hf", "1e", 0.5, 0.5, 0], ["Se", "2m", 0.3185, 0, 0.7443], ["Se", "2n", 0.1489, 0.5, 0.2397]], "relaxed_in": "r²SCAN+rVV10", "starting_structure": "a calculated one from the Alexandria database"}, "ground_state": {"method": "r²SCAN+rVV10", "program": "dft", "energy_above_hull_meV_per_atom": 55, "magnetic_order": "antiferromagnetic", "kind_of_order_is_decided_in_this_method": false}, "notes_on_the_results": {"notes": ["The zone's boundary is listed only where a wave doubles the cell. The softest mode there has 55% of its kinetic energy on Se and 35% on Hf, and moves the atoms mostly along b.", "The spectrum has no gap wider than 6 cm⁻¹.", "The displacements are rough, since they rest on long waves that slide layers, chains or molecules past one another.", "It's calculated as a metal, without LO–TO splitting, so if the real crystal has a gap, the top of each band of modes may be too low.", "The forces are those of its calculated antiferromagnetic order at 0 K.", "The remaining notes are on the crystal's structure and ground state.", "The magnetic order is undecided, since the lowest states are too close to rank with confidence.", "The ground state's bands, in r²SCAN+rVV10, touch or overlap only slightly, and that functional can close a real gap.", "Spin–orbit coupling takes the ground state's density of states at the Fermi level from 0.04 to 0.16 per eV per atom."]}, "run_times": {"this_property": ["r²SCAN+rVV10 single point, 68 runs (spin-polarised): from 35 s (12 atoms, 320 k-points) to 7.9 min (24 atoms, 360 k-points) on 16 vCPUs, summing to 3.3 h.", "phonopy, phonon spectrum and thermal properties from given force constants (6 atoms): 1 s on 4 vCPUs (AMD EPYC).", "phonopy, phonon density of states from given force constants (6 atoms): 2 s on 4 vCPUs (AMD EPYC).", "phonopy, phonon dispersion from given force constants (6 atoms): 2 s on 4 vCPUs (AMD EPYC).", "Together these used 53 vCPU-hours."]}}